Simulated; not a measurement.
{"formula": "MgIn2CrF6", "space_group": "I4/mmm", "property": "magnetic ground state among collinear orders", "method": {"name": "r²SCAN+U (U = 1 eV on Cr)", "program": "dft", "known_error": "On oxides and halides with a U in our tests, it told rightly whether a magnet has a net moment or is an antiferromagnet in 158 of 184, missed measured ordered moments by 0.3 μB on average, and gave an order to 10 of 11 that really have none. Its competing phases and elements may have used one too. Put on one zero, their energies agreed within 0.13 meV per atom in nine of ten, but about one magnetic run in fifty ended in another state."}, "notes": ["The moments are spins alone, and a site's is that within a sphere whose radius is about 0.4 of its atom's shortest bond.", "In our tests on five chlorides and bromides, the gap in r²SCAN with a U was up to 1.5 eV too narrow. We have tested no fluoride, whose gap may be several eV too narrow."], "caution": "Some of these results are doubtful; see the notes after them.", "structure": {"cell": {"a": 5.961, "c": 8.019}, "sites": [["Mg", "2a", 0, 0, 0], ["In", "4d", 0, 0.5, 0.25], ["Cr", "2b", 0, 0, 0.5], ["F", "4e", 0, 0, 0.2528], ["F", "8h", 0.2378, 0.2378, 0]], "relaxed_in": "r²SCAN+U (U = 1 eV on Cr)", "starting_structure": "a calculated one from the Alexandria database"}, "values": {"magnetic_order": "ferromagnetic", "kind_of_order_is_decided_in_this_method": false, "net_moment_μB_per_formula_unit": 4.0, "magnetisation_T": 0.33, "site_moments_μB": {"Cr": 3.14}, "list_of_orders": [{"order": "spins opposed in half of the Cr–Cr pairs at 5.82 Å and all at 5.96 Å", "energy_meV_per_magnetic_atom": -0.2}, {"order": "parallel spins", "energy_meV_per_magnetic_atom": 0}, {"order": "spins opposed in half of the Cr–Cr pairs at 5.82 Å and half at 5.96 Å", "energy_meV_per_magnetic_atom": 0.0}, {"order": "spins opposed in all of the Cr–Cr pairs at 5.82 Å and none at 5.96 Å", "energy_meV_per_magnetic_atom": 0.7}]}, "ground_state": {"method": "r²SCAN+U", "program": "dft", "energy_above_hull_meV_per_atom": 124}, "notes_on_the_results": {"notes": ["By their coarse meshes of k-points, the list's energies can be several meV off.", "The lowest orders that were compared lie within 1 meV per magnetic atom of each other, so in this method the crystal would order only below about 10 K, if at all, unless other pairs of spins couple more strongly.", "The magnetic order is undecided, since the lowest states are too close to rank with confidence. One of them has opposed spins and no net moment, and the values are for another.", "No state is clearly lower than this one, of those found from four collinear starts. The list's distances and energies, per Cr, are from rougher runs with fewer k-points, on the structure relaxed from parallel spins. With the full k-points, and relaxed only where that promised a gain, the best other state lies 0.2 meV per Cr lower. That is so slight that parallel spins are shown by convention. The gap depends on the order: in r²SCAN+U and on the same k-points, another state, with opposed spins and no net moment, has a gap that is 0.26 eV wider.", "The electrons with a U may settle in several states, and this is the lowest that a search found in this cell."]}}